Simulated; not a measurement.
{"formula": "SbO2", "space_group": "Pna2_1", "property": "relaxed structure and ground state", "method": {"name": "LDA", "program": "dft", "in_general": "The crystal is relaxed with density functional theory in a plane-wave PAW code, using LDA, the local density approximation, with spin. DFT starts from a learned potential's guess (PET-MAD or PET-OMat) where that lies near the starting structure, and from the starting structure too where the guess goes far. A few collinear magnetic orders are tried wherever a moment survives, and the relaxation keeps the starting symmetry unless such an order lowers it. All this is at 0 K, for perfectly ordered crystals, without zero-point energy, spin–orbit coupling, a Hubbard U or long-range dispersion forces.", "caveats": ["Its PAW files were made for PBE, and in tests two programs' LDA formation energies typically differed by 0.01 eV per atom, and by 0.02 in oxides.", "This is the usual orthorhombic Sb₂O₄. An early report has it as cubic."]}, "structure": {"cell": {"a": 5.415, "b": 4.79, "c": 11.676}, "sites": [["Sb", "4a", 0.0265, 0.0291, 0], ["Sb", "4a", 0.1267, 0.5018, 0.2477], ["O", "4a", 0.0759, 0.807, 0.8067], ["O", "4a", 0.1475, 0.667, 0.406], ["O", "4a", 0.1612, 0.3034, 0.6879], ["O", "4a", 0.1843, 0.341, 0.0931]], "relaxed_in": "LDA", "starting_structure": "a measured one from the Crystallography Open Database", "before_relaxation": {"space_group": "Pna2_1", "cell": {"a": 5.434, "b": 4.809, "c": 11.779}, "sites": [["Sb", "4a", 0.0225, 0.0358, 0], ["Sb", "4a", 0.1273, 0.5008, 0.2483], ["O", "4a", 0.0822, 0.7979, 0.8052], ["O", "4a", 0.1482, 0.668, 0.4076], ["O", "4a", 0.1512, 0.2946, 0.6912], ["O", "4a", 0.1825, 0.3428, 0.0952]]}}, "values": {"volume_Å3_per_atom": 12.62, "density_g_per_cm3": 6.74, "formation_energy_eV_per_atom": -1.66, "band_gap_eV": 2.21, "least_direct_gap_eV": 2.24, "magnetic_order": "none"}, "measured": ["Measured at an unlisted temperature: a = 5.434 Å, b = 4.809 Å and c = 11.779 Å (Amador et al., Inorganic Chemistry, 1988; COD 9012516). The relaxed volume is 1.6% smaller. In the measured cell, the relaxed fractional coordinates put every atom within 0.08 Å of its measured place."], "notes_on_the_results": {"notes": ["Relaxed SbO₂: space group Pna2_1, 24 atoms in the primitive cell, 12.62 Å³ per atom, 6.74 g/cm³", "Neighbours: Sb1 has 7 O (4 at 2.04 to 2.24, 1 at 2.51 and 2 at 2.90 to 2.97 Å). Sb2 has 6 O at 1.95 to 2.01 Å [SbO₆ octahedron, angles 80 to 101°]. O1 has 3 Sb (1 at 1.97, 1 at 1.98 and 1 at 2.51 Å, the nearest two 133° apart). O2 has 3 Sb (1 at 2.01, 1 at 2.05 and 1 at 2.18 Å). O3 has 4 Sb (2 at 1.95 to 1.97 and 2 at 2.90 to 2.97 Å, the nearest two 134° apart). O4 has 3 Sb (1 at 1.99, 1 at 2.04 and 1 at 2.24 Å). The shortest Sb–Sb distance is 3.44 Å.", "Formation energy: −1.660 eV per atom, from rhombohedral Sb (space group R-3m) and O₂ molecules.", "Magnetism: no moments survive from a start with parallel spins.", "Band gap (LDA): 2.21 eV, indirect, from Γ to a point near k = (0, 0, 0.33). At their nearest, the two edges' k-points lie 0.18 Å⁻¹ apart. The least direct gap is 2.24 eV, at a point near k = (0, 0, 0.22). Here k is in the reciprocal axes of the conventional cell."]}, "run_times": {"this_calculation": ["LDA single point, 2 runs (24 atoms): 19 s (32 k-points, spin-polarised) and 39 s (144 k-points) on 4 vCPUs (AMD EPYC).", "LDA relaxation (24 atoms, 32 k-points, 7 steps): 38 s on 4 vCPUs (Intel Xeon).", "LDA single point with band energies (24 atoms, 32 k-points, bands at 73 k-points): 12 s on 16 vCPUs (AMD EPYC).", "LDA single point with band energies, 2 runs (24 atoms, 32 k-points): 12 s (bands at 7 k-points) and 14 s (bands at 11 k-points) on 4 vCPUs (AMD EPYC).", "Together these used 11 vCPU-minutes."]}}